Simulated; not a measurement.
{"formula": "La3Rh8Sn", "space_group": "R3m", "property": "Bader charges", "method": {"name": "r²SCAN, with Bader's analysis of the density", "program": "our DFT code", "known_error": "In our tests on over 100 crystals, our DFT code's and VASP's mean charges of an element differed by 0.01 e in the median, and by about 0.3 e at most, in perchlorates, where our DFT code's match a calculation with all the electrons."}, "notes": ["Sites are numbered by element in the order of the structure's list, and are given only where an element's atoms differ by 0.05 e or more.", "A Bader charge is not an oxidation state: in a salt it's usually smaller, and in an alloy it also counts how the atoms share the space.", "Our own script averages the atoms' charges, and gives any maximum of the density on a bond between two like atoms of a non-metal or metalloid to those atoms.", "Electrons between the atoms, as in an electride, count as an atom's unless the density has a maximum there.", "The values leave out spin–orbit coupling."], "values": {"mean_charges_e": {"La": 1.4, "Rh": -0.57, "Sn": 0.39}, "charges_of_unlike_sites_e": {"Rh1": -0.47, "Rh2": -0.67, "Rh3": -0.55, "Rh4": -0.6}, "mean_basin_volumes_Å3": {"La": 19.2, "Rh": 17.8, "Sn": 19.8}}, "structure": {"cell": {"a": 5.377, "c": 26.345}, "sites": [["La", "3a", 0, 0, 0], ["La", "3a", 0, 0, 0.1268], ["La", "3a", 0, 0, 0.5064], ["Rh", "3a", 0, 0, 0.3137], ["Rh", "3a", 0, 0, 0.8143], ["Rh", "9b", 0.1663, 0.8337, 0.8995], ["Rh", "9b", 0.1682, 0.8318, 0.3961], ["Sn", "3a", 0, 0, 0.6303]], "relaxed_in": "r²SCAN", "starting_structure": "a calculated one from the Alexandria database"}, "ground_state": {"method": "r²SCAN", "program": "our DFT code", "energy_above_hull_meV_per_atom": 71, "magnetic_order": "none"}, "run_times": {"this_property": ["Our DFT code, r²SCAN single point with Bader charges (12 atoms, 500 k-points): 70 s on 4 vCPUs (AMD EPYC)."]}}